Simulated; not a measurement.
{"formula": "Bi2Ti2O7", "space_group": "C2/m", "property": "self-trapping of a carrier as a small polaron", "of": {"carrier": "hole"}, "method": {"name": "r²SCAN supercell at one k-point, searched from several distortions in PBEsol, with the carrier's self-interaction avoided by taking its energy from an orbital of the distorted, neutral cell and its forces from a run with a twentieth of it, and corrected for the cell's size", "program": "VASP 6.6.1, with our DFT code for the permittivities, and pydefect 0.10.1 for the correction", "known_error": "In 34 cases in oxides and halides, of which only three were free holes, it agreed with measurement on whether a carrier traps itself."}, "notes": ["The values leave out spin–orbit coupling.", "The remaining notes are on the crystal's structure and ground state.", "With spin–orbit coupling a gap in r²SCAN is usually too narrow, so it needn't be nearer the real one than the gap without."], "caution": "Some of these results are doubtful; see the notes after them.", "values": {"trapping_energy_eV": null}, "structure": {"cell": {"a": 7.598, "b": 8.203, "c": 5.18, "beta": 96.2}, "sites": [["Bi", "4g", 0, 0.2845, 0], ["Ti", "4i", 0.2391, 0, 0.4594], ["O", "2c", 0, 0, 0.5], ["O", "4i", 0.3922, 0, 0.7719], ["O", "8j", 0.2254, 0.3279, 0.7408]], "relaxed_in": "r²SCAN", "starting_structure": "a calculated one from the Alexandria database"}, "ground_state": {"method": "r²SCAN", "program": "our DFT code", "energy_above_hull_meV_per_atom": 47, "magnetic_order": "none"}, "notes_on_the_results": {"notes": ["The supercell has 66 atoms, and its images lie 9.7 Å apart. In that cell, at one mean-value k-point, away from Γ, VASP relaxed six starting distortions with PBEsol, and then with r²SCAN the two lowest that stayed localised. In r²SCAN, at that k-point, the undistorted cell's highest filled orbital is 70% on O, 21% on Bi and 9% on Ti, counting only what lies within spheres about the atoms. The hole's level is the energy of the highest filled orbital of the distorted, neutral cell.", "The numbers below aren't settled, and the hole may not be trapped at all, since it is spread over many atoms, and bound only by the correction for the cell's size.", "The hole traps itself, and gains 0.26 eV over a free one at the valence-band top. Its level lies 1.04 eV above that edge, and the distortion costs 0.78 eV of that.", "21% of its orbital is on one Bi, with 45% in all on four O nearby. The Bi's 6 bonds to O, of 2.24 to 2.51 Å, shorten by between 0.03 and 0.17 Å.", "These energies already include pydefect's correction for the cell's small size, mostly for the ions' polarisation beyond it. It lowers the hole's energy by 0.28 eV and deepens its level by 0.54 eV, but those parts depend on the supercell, and only the totals belong to the crystal. The correction uses a high-frequency permittivity of 4.8 to 5.3 by axis, and a static permittivity of 14 to 42 by axis.", "Other starting structures left the hole on a pair of O that were 2.86 Å apart, 0.19 eV higher, or on a pair of O that were 2.84 Å apart, 0.22 eV higher in PBEsol.", "Hopping barrier: not settled, since at a hop's midpoint the carrier spreads too far for this cell to show whether it is still bound.", "The remaining notes are on the crystal's structure and ground state.", "Another structure of this formula, one from the Materials Project in space group Pna2_1, lies 29 meV per atom below the crystal.", "Without spin–orbit coupling, a wide gap in r²SCAN of an oxide of Bi is typically within about 10% of the measured edge of absorption."]}, "run_times": {"this_property": ["Our DFT code, r²SCAN single point (11 atoms, 54 k-points): 7 s on 4 vCPUs (AMD EPYC).", "Our DFT code, r²SCAN DFPT Γ-point phonons, permittivity and Born charges with their ground state (11 atoms, 54 k-points, further k-points of its own for the field's response): 20 s on 16 vCPUs (AMD EPYC).", "pydefect, finite-size charge corrections, 9 runs: 2 to 6 s each on 4 vCPUs (AMD EPYC), summing to 36 s."]}}